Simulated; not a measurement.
{"material": "amorphous SiO₂/largely crystalline HfO₂ with an oxide layer of 75% Sn and 25% Ti", "family": "dipole layers between amorphous silica and largely crystalline hafnia", "design": {"dopant": "Ti", "codopant": "Sn", "share": 75}, "added_cations_1e14_per_cm2": {"Sn": 5.44, "Ti": 1.81}, "method": "Learned potentials made this structure. NEP89 quenched the two films, and PET-MAD relaxed them, and then, with every mass set to 25 u, melted the middle of the stack at 5000 K, held it at 3200 K for 4.5 ps, cooled it to 1400 K in 9 ps and then to 100 K, and relaxed it. r²SCAN at 500 eV (PAW, Γ point, dipole correction) then relaxed it for up to 12 steps, towards 0.12 eV/Å. Atoms tagged 0 stayed where the potentials put them, and those tagged 2 moved as one body. The undoped stacks' and crystalline oxides' values were calculated beforehand in the DFT code, with the same PAW files. A threshold shift is the vacuum step of a blank, which is the same stack with a layer of HfO₂, less this stack's.", "check_against_measurements": "This method missed its check: for six elements, differences between mean shifts were 0.32 V off, where 0.25 was allowed and predicting no change gives 0.44. That supports a large change's direction, and not its size. The other quantities are unchecked. No measured shift was compared for Sn. Measured with Ti alone, in other stacks: about +0.25 V for 1 nm of its oxide (Maeng et al., Applied Physics Letters 96, 082905, 2010).", "limits": "There is no silicon channel, gate metal or fixed charge, and the layer was put at the interface by hand. The potentials have no explicit long-range electrostatics. PET-MAD's energies favour large dipoles more than r²SCAN's do, so it probably exaggerates differences between layers. The slab's free faces can set its gap. The melt's height is fixed by an assumed volume for each oxide, which the added thickness mostly repeats.", "note": "This is one small glass. Its step scatters from glass to glass by 0.6 to 1.2 V, depending on the layer, so only the mean of many is a prediction. A state's shares are as the DFT code divides it among the atoms, and another division would give other shares.", "zero_of_the_shifts": "The blank only adds HfO₂ to HfO₂, which should shift nothing, yet its vacuum step lies 0.26 ± 0.05 V from that of the stack with no layer, for an unknown cause. So the zero of these shifts is unsure by about that much, and those from the blank were mostly more negative than the measured ones. This layer's mean shift is negative from the blank and positive from the stack with no layer, so the calculation doesn't show which way it moves a threshold.", "threshold_shift_of_all_cells_V": {"mean": -0.177, "standard_error": 0.064, "cells": 120, "mean_from_the_stack_with_no_layer": 0.059}, "r2SCAN": {"vacuum_step_hafnia_less_silica_eV": -1.827, "slab_gap_eV": 3.209, "highest_filled_state_shares": {"Si": 0.0, "O": 0.96, "Hf": 0.02, "Sn": 0.01, "Ti": 0.0}, "lowest_empty_state_shares": {"Si": 0.0, "O": 0.21, "Hf": 0.02, "Sn": 0.02, "Ti": 0.75}, "threshold_shift_V": -0.025, "largest_force_left_eV_per_angstrom": 0.055, "dopants": {"Sn": {"effective_coordination_number": 5.05, "oxygen_bond_angstrom": 2.017, "share_of_its_oxygens_on_Si": 0.37, "share_of_its_oxygens_on_Hf": 0.56}, "Ti": {"effective_coordination_number": 4.36, "oxygen_bond_angstrom": 1.907, "share_of_its_oxygens_on_Si": 0.1, "share_of_its_oxygens_on_Hf": 0.6}}, "Si_O_Si_bridges": 42, "oxygens_on_one_Si": 12, "O_O_bonds": 0}, "structure_from_the_learned_potentials": {"cell_angstrom": [10.5, 10.5, 29.0], "elements": "Si Si Si O O O O O Si O O O O O O O O O Si O Si O O O Si O O O O O Si O Si O O Si Si O Si Si Si O O O Si O O O Si O O Si O Si Si O O O O O O O O Si O O O Si Si O Si Si Hf O O Hf Hf O Hf O O O O O O Hf O Hf O Hf Hf O O Hf Hf O O O O Hf O O Hf O O O O Hf Hf Hf O Hf O O O O O Hf O O O O O Hf O Hf Hf O Hf O O O Hf O Hf O O O O O Hf O O O Sn Ti O O O O O O Sn O Ti Sn O Sn O O O O O O O O Sn Sn", "tags": "101000110010010110110100101010110101100011110110011011010001100101011000122122212221121222221212122211121121112211112121112121221111222221211121111111111111111111111111", "positions_angstrom": [[4.877, 8.181, 11.16], [5.356, 6.507, 5.775], [5.68, 1.347, 8.981], [4.18, 5.397, 5.614], [1.628, 4.806, 5.542], [1.114, 8.47, 7.709], [5.265, 1.484, 10.583], [4.028, 7.863, 15.646], [8.049, 5.33, 5.987], [6.78, 2.412, 8.44], [1.182, 4.009, 15.623], [6.089, 2.103, 5.923], [2.906, 4.525, 7.838], [1.043, 1.208, 14.84], [0.042, 10.028, 5.91], [8.232, 3.098, 11.251], [4.508, 5.162, 9.935], [6.75, 5.894, 5.182], [3.118, 5.534, 9.122], [5.65, 9.469, 11.778], [1.043, 8.726, 6.117], [5.518, 7.928, 9.688], [2.514, 9.02, 5.558], [9.442, 9.755, 8.243], [0.587, 1.772, 9.455], [4.476, 9.098, 7.461], [3.331, 8.555, 10.98], [7.927, 3.803, 6.495], [9.86, 0.982, 20.226], [8.487, 1.21, 6.692], [8.449, 4.623, 10.782], [1.975, 1.07, 9.944], [0.017, 8.71, 8.867], [2.153, 5.983, 14.587], [3.513, 2.834, 5.901], [1.915, 4.453, 14.146], [8.85, 1.634, 11.512], [0.571, 7.324, 5.456], [4.574, 1.642, 6.274], [4.758, 7.742, 8.295], [1.966, 10.362, 14.53], [9.786, 1.198, 10.264], [6.483, 10.436, 9.313], [3.287, 0.094, 15.442], [0.358, 5.767, 5.895], [0.702, 3.293, 10.05], [0.562, 9.102, 10.314], [5.62, 6.753, 7.358], [9.351, 6.058, 8.421], [1.903, 5.496, 10.237], [8.786, 4.777, 9.218], [4.083, 9.208, 5.88], [1.338, 4.256, 12.624], [0.85, 4.556, 11.09], [9.804, 0.37, 7.114], [9.677, 7.367, 9.249], [4.896, 7.964, 5.156], [0.142, 5.61, 7.516], [4.504, 1.344, 7.879], [7.628, 0.593, 11.699], [9.861, 5.183, 11.41], [0.369, 1.413, 7.819], [4.37, 0.25, 5.456], [5.425, 5.341, 11.287], [9.456, 5.36, 5.16], [3.325, 3.99, 19.477], [3.315, 7.041, 8.461], [4.816, 3.713, 13.821], [6.282, 0.192, 10.938], [8.207, 6.273, 7.307], [3.06, 4.377, 6.215], [7.349, 2.369, 6.904], [0.125, 8.904, 16.82], [9.875, 5.272, 23.788], [6.378, 8.079, 23.843], [8.071, 7.635, 19.599], [1.129, 9.23, 23.412], [9.877, 0.022, 23.789], [8.126, 3.98, 23.417], [1.901, 7.921, 17.474], [1.127, 7.76, 22.022], [1.125, 5.236, 21.83], [2.876, 5.272, 23.784], [1.088, 2.486, 18.7], [3.348, 2.429, 17.0], [2.877, 1.397, 22.314], [0.061, 9.143, 18.934], [8.129, 9.229, 23.417], [6.374, 2.83, 23.844], [6.376, 1.393, 22.319], [1.126, 3.98, 23.412], [8.124, 2.509, 22.03], [1.061, 5.611, 18.537], [2.878, 6.646, 22.314], [7.938, 4.329, 19.87], [4.635, 10.486, 21.831], [6.841, 9.274, 19.766], [2.878, 8.082, 23.839], [4.632, 5.237, 21.832], [4.627, 3.98, 23.414], [10.205, 6.813, 16.365], [2.994, 6.587, 20.202], [1.194, 4.138, 19.839], [8.127, 7.759, 22.028], [5.454, 4.889, 14.72], [8.079, 2.597, 18.797], [8.126, 5.233, 21.834], [1.702, 6.034, 16.559], [7.936, 0.623, 19.624], [1.339, 7.605, 19.526], [4.629, 7.761, 22.026], [9.875, 1.394, 22.316], [5.361, 2.24, 14.199], [4.583, 8.256, 18.347], [2.226, 10.385, 12.952], [6.479, 6.51, 20.22], [8.126, 10.484, 21.834], [4.492, 2.399, 18.969], [6.376, 5.27, 23.791], [5.53, 9.983, 16.135], [6.139, 5.959, 17.666], [9.815, 3.923, 20.322], [1.125, 10.486, 21.83], [7.432, 9.501, 16.295], [9.88, 8.082, 23.84], [4.63, 9.77, 19.79], [4.63, 9.23, 23.414], [1.125, 2.509, 22.023], [1.196, 0.402, 19.482], [3.602, 5.636, 17.274], [6.035, 1.244, 20.134], [9.922, 7.099, 20.306], [6.378, 6.644, 22.318], [4.627, 2.511, 22.024], [9.876, 6.645, 22.316], [6.377, 0.02, 23.793], [2.878, 0.023, 23.782], [5.844, 3.941, 19.541], [2.875, 2.832, 23.838], [8.392, 8.178, 17.634], [4.663, 5.618, 19.22], [3.032, 1.31, 20.187], [9.877, 2.832, 23.841], [2.554, 9.262, 19.866], [5.162, 6.301, 16.004], [7.835, 2.509, 16.933], [5.054, 4.121, 12.272], [6.997, 7.384, 15.599], [7.042, 5.378, 11.065], [9.753, 2.133, 16.439], [5.915, 2.341, 17.28], [3.234, 3.54, 14.123], [8.23, 6.187, 16.725], [8.015, 4.207, 16.375], [3.855, 9.088, 16.907], [1.32, 2.191, 16.701], [1.187, 0.224, 17.418], [2.07, 10.002, 11.084], [9.257, 9.672, 15.397], [5.058, 6.793, 11.969], [8.51, 5.767, 18.676], [9.698, 1.589, 12.88], [7.554, 1.164, 15.411], [1.26, 9.067, 15.138], [8.018, 0.241, 17.739], [4.298, 0.303, 18.181], [9.449, 1.099, 14.746], [4.795, 1.406, 15.899]]}, "structure_after_r2SCAN": {"cell_angstrom": [10.5, 10.5, 29.0], "elements": "Si Si Si O O O O O Si O O O O O O O O O Si O Si O O O Si O O O O O Si O Si O O Si Si O Si Si Si O O O Si O O O Si O O Si O Si Si O O O O O O O O Si O O O Si Si O Si Si Hf O O Hf Hf O Hf O O O O O O Hf O Hf O Hf Hf O O Hf Hf O O O O Hf O O Hf O O O O Hf Hf Hf O Hf O O O O O Hf O O O O O Hf O Hf Hf O Hf O O O Hf O Hf O O O O O Hf O O O Sn Ti O O O O O O Sn O Ti Sn O Sn O O O O O O O O Sn Sn", "tags": "101000110010010110110100101010110101100011110110011011010001100101011000122122212221121222221212122211121121112211112121112121221111222221211121111111111111111111111111", "positions_angstrom": [[4.94, 8.18, 11.132], [5.356, 6.507, 5.775], [5.689, 1.334, 8.975], [4.18, 5.397, 5.614], [1.628, 4.806, 5.542], [1.114, 8.47, 7.709], [5.272, 1.45, 10.577], [4.398, 7.972, 15.366], [8.049, 5.33, 5.987], [6.78, 2.412, 8.44], [1.507, 4.166, 15.482], [6.089, 2.103, 5.923], [2.906, 4.525, 7.838], [1.404, 1.363, 14.599], [0.042, 10.028, 5.91], [8.248, 3.131, 11.258], [4.597, 5.2, 9.843], [6.75, 5.894, 5.182], [3.164, 5.534, 9.099], [5.728, 9.452, 11.765], [1.043, 8.726, 6.117], [5.568, 7.934, 9.658], [2.514, 9.02, 5.558], [9.442, 9.755, 8.243], [0.606, 1.788, 9.411], [4.476, 9.098, 7.461], [3.394, 8.531, 10.906], [7.927, 3.803, 6.495], [10.226, 1.142, 19.921], [8.487, 1.21, 6.692], [8.523, 4.639, 10.77], [1.999, 1.073, 9.857], [0.017, 8.71, 8.867], [2.515, 6.065, 14.332], [3.513, 2.834, 5.901], [2.203, 4.526, 13.981], [8.89, 1.661, 11.42], [0.571, 7.324, 5.456], [4.574, 1.642, 6.274], [4.758, 7.742, 8.295], [2.316, 10.499, 14.31], [9.747, 1.24, 10.124], [6.525, 10.44, 9.3], [3.621, 0.201, 15.244], [0.358, 5.767, 5.895], [0.753, 3.293, 10.024], [0.592, 9.119, 10.31], [5.62, 6.753, 7.358], [9.351, 6.058, 8.421], [1.97, 5.499, 10.22], [8.858, 4.744, 9.205], [4.083, 9.208, 5.88], [1.476, 4.248, 12.559], [0.928, 4.55, 11.052], [9.804, 0.37, 7.114], [9.679, 7.366, 9.256], [4.896, 7.964, 5.156], [0.142, 5.61, 7.516], [4.504, 1.344, 7.879], [7.681, 0.619, 11.674], [9.942, 5.163, 11.408], [0.369, 1.413, 7.819], [4.37, 0.25, 5.456], [5.534, 5.381, 11.175], [9.456, 5.36, 5.16], [3.698, 4.163, 19.204], [3.315, 7.041, 8.461], [5.068, 3.736, 13.636], [6.328, 0.194, 10.925], [8.207, 6.273, 7.307], [3.06, 4.377, 6.215], [7.349, 2.369, 6.904], [0.469, 9.047, 16.552], [10.25, 5.455, 23.478], [6.753, 8.262, 23.533], [8.435, 7.794, 19.293], [1.503, 9.413, 23.102], [10.252, 0.205, 23.479], [8.5, 4.163, 23.106], [2.271, 8.09, 17.201], [1.502, 7.943, 21.711], [1.5, 5.419, 21.52], [3.25, 5.456, 23.473], [1.472, 2.633, 18.457], [3.703, 2.563, 16.762], [3.252, 1.58, 22.003], [0.411, 9.292, 18.662], [8.504, 9.412, 23.106], [6.748, 3.013, 23.534], [6.751, 1.576, 22.008], [1.501, 4.163, 23.101], [8.499, 2.692, 21.72], [1.445, 5.772, 18.264], [3.252, 6.83, 22.003], [8.324, 4.471, 19.575], [5.01, 10.669, 21.521], [7.208, 9.43, 19.477], [3.252, 8.266, 23.529], [5.007, 5.42, 21.522], [5.002, 4.163, 23.104], [10.575, 6.966, 16.102], [3.372, 6.759, 19.902], [1.57, 4.305, 19.563], [8.502, 7.942, 21.717], [5.754, 4.935, 14.473], [8.443, 2.756, 18.49], [8.501, 5.416, 21.523], [2.089, 6.2, 16.302], [8.308, 0.794, 19.303], [1.71, 7.767, 19.244], [5.004, 7.944, 21.715], [10.249, 1.577, 22.006], [5.646, 2.279, 14.0], [4.954, 8.376, 18.092], [2.599, 10.545, 12.742], [6.842, 6.683, 19.914], [8.501, 10.667, 21.524], [4.864, 2.579, 18.707], [6.751, 5.453, 23.48], [5.897, 10.08, 15.85], [6.533, 6.135, 17.363], [10.193, 4.062, 20.044], [1.5, 10.669, 21.519], [7.792, 9.613, 15.975], [10.255, 8.265, 23.529], [5.017, 9.938, 19.5], [5.005, 9.413, 23.104], [1.499, 2.692, 21.712], [1.56, 0.552, 19.205], [3.99, 5.798, 17.005], [6.402, 1.406, 19.826], [10.286, 7.248, 20.001], [6.753, 6.827, 22.007], [5.002, 2.694, 21.714], [10.251, 6.828, 22.005], [6.752, 0.203, 23.482], [3.253, 0.206, 23.472], [6.222, 4.113, 19.244], [3.25, 3.016, 23.527], [8.742, 8.314, 17.327], [5.042, 5.8, 18.938], [3.43, 1.46, 19.88], [10.252, 3.015, 23.531], [2.926, 9.426, 19.564], [5.54, 6.407, 15.699], [8.175, 2.664, 16.624], [5.227, 4.093, 12.076], [7.375, 7.496, 15.276], [7.153, 5.474, 10.993], [10.11, 2.292, 16.205], [6.281, 2.479, 17.02], [3.493, 3.577, 13.969], [8.597, 6.322, 16.436], [8.374, 4.361, 16.047], [4.218, 9.184, 16.643], [1.683, 2.337, 16.468], [1.524, 0.38, 17.146], [2.167, 10.002, 10.959], [9.626, 9.815, 15.117], [5.122, 6.785, 11.928], [8.884, 5.904, 18.379], [9.921, 1.603, 12.656], [7.911, 1.318, 15.153], [1.604, 9.19, 14.873], [8.373, 0.342, 17.444], [4.69, 0.43, 17.868], [9.822, 1.24, 14.541], [5.13, 1.482, 15.72]]}, "run_times": ["melt and quench of 2 cells with the learned potential PET-MAD, 64 runs (168 atoms): 2,033 to 5,583 s each on 4 vCPUs (AMD EPYC, Intel Xeon).", "r²SCAN relaxation, 127 runs (168 atoms): 109 to 1,089 s each on 16 vCPUs (AMD EPYC, Intel Xeon).", "HSE06 single point, 3 runs (168 atoms): 490 to 1,494 s each on 16 vCPUs (AMD EPYC, Intel Xeon)."]}